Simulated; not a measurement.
{"formula": "Cs3VO2S2", "space_group": "Imm2", "property": "spin–orbit splittings at the band edges", "method": {"name": "r²SCAN with spin–orbit coupling", "program": "dft", "known_error": "In our tests on 11 semiconductors with no atom heavier than tellurium, r²SCAN's split-off energies were typically 5% under the measured ones (in Carrier and Wei, arXiv:cond-mat/0403409), while its gaps are usually too narrow, and its spin splittings have had only one test against measurement (Sakano et al., arXiv:1205.3005)."}, "notes": ["The bands, and so the gap, were made self-consistent with spin–orbit coupling, with no atom moved.", "Coordinates of k are in the reciprocal axes of the conventional cell.", "The remaining notes are on the crystal's structure and ground state.", "In a chromate or an alkali metal's vanadate, the gap in r²SCAN+rVV10 can be too wide, as four were by 15 to 23% in our tests."], "caution": "The crystal's structure or ground state is in some doubt; see the notes after the results.", "values": {"r²SCAN_gap_without_the_coupling_eV": 2.66, "r²SCAN_gap_with_the_coupling_eV": 2.66, "valence_top_at": "near k = (0.17, 0, 0)", "conduction_bottom_at": "near k = (0, 0.97, 0)", "valence_spin_splitting_meV": 13, "conduction_spin_splitting_meV": 1, "conduction_spin_splitting_coefficient_α_eV_Å": "under 0.05"}, "structure": {"cell": {"a": 6.683, "b": 10.398, "c": 7.057}, "sites": [["Cs", "2a", 0, 0, 0], ["Cs", "4d", 0, 0.2375, 0.552], ["V", "2b", 0, 0.5, 0.9256], ["O", "4c", 0.2963, 0, 0.2895], ["S", "4d", 0, 0.3251, 0.1023]], "relaxed_in": "r²SCAN+rVV10", "starting_structure": "a calculated one, made by putting other elements into a structure from the Materials Project or the Crystallography Open Database and relaxing it with the learned potential PET-OMat"}, "ground_state": {"method": "r²SCAN+rVV10", "program": "dft", "energy_above_hull_meV_per_atom": 76, "magnetic_order": "none"}, "notes_on_the_results": {"notes": ["Without the coupling, neither edge is a threefold level that lies clear of the other bands, so no split-off energy is given.", "Spins at the valence edge: the band's two branches lie 13 meV apart. The edge lies 0.157 Å⁻¹ from Γ, where time reversal makes them meet, and 38 meV higher than the band there. That is more than the splitting, so the edge has been moved by something else, and no linear coefficient describes it. Close to Γ the band's branches part by 2αk, with α of 0.58 eV Å along [1 0 0] and next to nothing across it, which doesn't count as the edge's.", "Spins at the conduction edge: the band's two branches lie within 1 meV of each other. Near the zone-boundary point k = (0, 1, 0) they have no splitting that is linear in k, or one with a coefficient under 0.05 eV Å. The fit gives about 0.026, which is too small to be resolved here.", "The remaining notes are on the crystal's structure and ground state.", "The crystal's relaxation moved far from the starting structure."]}, "run_times": {"this_property": ["r²SCAN single point, 2 runs (8 atoms): 12 s (48 k-points) and 32 s (180 k-points) on 4 vCPUs (Intel Xeon).", "r²SCAN single point with band energies, 3 runs (8 atoms, 48 k-points): from 9 s (bands at 11 k-points) to 26 s (bands at 57 k-points) on 4 vCPUs (Intel Xeon), summing to 52 s.", "r²SCAN+SOC single point with band energies (8 atoms, 48 k-points, with a search for the band edges over many further k-points): 35 s on 16 vCPUs (Intel Xeon).", "Together these used 16 vCPU-minutes."]}}